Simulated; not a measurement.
{"formula": "La6P2Te3S", "space_group": "C2/m", "property": "optical response and colour of a metal", "method": {"name": "r²SCAN+rVV10", "program": "dft", "known_error": "In our tests on 21 metals, its reflectance near 633 nm missed the measured one by 4 percentage points in the median, but by 19 to 28 in copper, TiN and AuAl₂, and in an earlier test by 38 in VN."}, "notes": ["The spectrum is that of independent particles, without local fields or spin–orbit coupling. The free electrons' damping isn't calculated, but taken as 0.1 eV. The transitions between bands are smeared by 0.1 eV, and their lifetimes, which would smooth peaks and dips, are left out.", "A reflectance is a flat surface's at normal incidence, and the colour is that of its mirror reflection in daylight. They and ε are means over polarisations. The film is free-standing and has that mean ε, and the sunlight is AM1.5G. The sphere is far smaller than the wavelength, and a value for a range is a mean over photon energy. The dip is the lowest clear local minimum from 390 to 750 nm, and its place is only rough.", "r²SCAN+rVV10 misplaces the f levels of La, so the transitions from or to them are unreliable.", "The lowest plasmon is taken as the first energy at which ε₁ rises through zero with an ε₂ under 2, or under 5 if that zero is sharp. The strongest peak of energy loss can lie far higher."], "structure": {"cell": {"a": 19.37, "b": 4.34, "c": 8.921, "beta": 105.58}, "sites": [["La", "4i", 0.1597, 0, 0.6036], ["La", "4i", 0.1744, 0, 0.0643], ["La", "4i", 0.4916, 0, 0.268], ["P", "4i", 0.3337, 0, 0.1677], ["Te", "2a", 0, 0, 0], ["Te", "4i", 0.3336, 0, 0.6662], ["S", "2c", 0, 0, 0.5]], "relaxed_in": "r²SCAN+rVV10", "starting_structure": "a calculated one from the Alexandria database"}, "values": {"unscreened_plasma_energy_of_free_electrons_eV": 2.91, "least_unscreened_plasma_energy_over_polarisations_eV": 2.24, "polarisation_of_plasmon_and_onset": "in the direction in which the crystal conducts best", "lowest_plasmon_eV": 1.65, "interband_onset_eV": null, "width_of_clear_window_above_plasmon_eV": 0.0, "reflectance_percent": {"450 nm": 24, "550 nm": 22, "633 nm": 13, "650 nm": 12}, "permittivity_at_633_nm": {"ε1": 3.7, "ε2": 1.9}, "dip_in_reflectance": {"wavelength_nm": 680, "reflectance_percent": 11}, "interband_ε2": {"0.5 eV": 41, "0.75 eV": 12, "1 eV": 17, "1.25 eV": 6.6, "1.5 eV": 3.1, "2 eV": 1.8, "3 eV": 5.2, "5 eV": 8.3}, "colour_CIELAB": {"L*": 52, "a*": -9, "b*": -7, "C*": 12}, "sunlight_absorbed_by_an_opaque_piece_percent": 60, "daylight_through_a_10_nm_film_percent": 70, "width_of_hyperbolic_range_eV": 0.25, "absorption_of_a_small_sphere_in_water_um2_per_um3": {"400 to 700 nm": 9.3, "700 to 1350 nm": 21}, "mean_interband_ε2_from_800_to_2500_nm": 13}, "ground_state": {"method": "r²SCAN+rVV10", "program": "dft", "energy_above_hull_meV_per_atom": 1, "magnetic_order": "none"}, "notes_on_the_results": {"notes": ["The free electrons' plasma energy is 2.91 eV (3.3 at 48° from a, 3.1 along b and 2.2 at 32° from c). The plasmon is given for light polarised in the direction in which the crystal conducts best. With the transitions between bands, the lowest plasmon lies at 1.65 eV, where that polarisation's ε₁ rises through zero and ε₂, with the free electrons' part, is 1.6.", "Up to 8 eV, the mean ε₂ of the transitions between bands has a local peak of 8.9 at 4.4 eV. For light polarised in the direction in which the crystal conducts best, the ε₂ of the transitions between bands is already over 1 at 0.3 eV, the lowest energy that is looked at, so no onset is given. It is over 1 at the plasmon, so no clear window, in which it would stay under 1, opens there.", "At 633 nm, depending on the polarisation, the reflectance runs from 12 to 15%, a contrast of 3 points.", "Between 0.5 and 5 eV, a small sphere of it in water absorbs with its most prominent peak at 1.46 eV, where its cross-section for each volume is 53 μm² per μm³ and ε is −3.0 + 2.2i for the polarisation that absorbs most. The sphere's plasmon needs ε₁ near −3.5 and a small ε₂.", "From 0.62 eV to 0.87 eV the crystal is hyperbolic: ε₁ is negative for one polarisation and positive for another, and in both larger in size than ε₂. The loss matters least at 0.72 eV, where ε is −34 + 18i along b and 15 + 7.7i at 34° from c. Its lower end is set by the positive ε₁, and just beyond it ε is 5.6 + 6.0i at 34° from c. Its upper end is set by the positive ε₁, and just beyond it ε is 22 + 23i at 36° from c."]}, "run_times": {"this_property": ["r²SCAN+rVV10 single point with independent-particle optics (12 atoms, 200 k-points, 100-point k-mesh for the optics, 236 bands, k·p interpolation between the k-points): 92 s on 16 vCPUs (AMD EPYC)."]}}